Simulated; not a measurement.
{"formula": "Ti6TaIr5", "space_group": "Immm", "property": "electric field gradients and quadrupole couplings", "method": {"name": "r²SCAN", "program": "dft", "known_error": "These runs use's own PAW data, which differ from the ground state's."}, "notes": ["The gradients are for atoms at rest. Vzz is the tensor's principal value of largest size. A coupling is the size of eQVzz/h, for the isotope's tabulated quadrupole moment Q (Stone, IAEA, INDC(NDS)-0833, 2021). A site's number counts its element's sites in the structure's order.", "Spin–orbit coupling is left out, which can move the gradients at and beside Ta and Ir. In our tests it moved some heavy elements' by next to nothing, and Bi's in Bi₂Se₃ by over half."], "caution": "Some of these results are doubtful; see the notes after them.", "structure": {"cell": {"a": 4.317, "b": 6.471, "c": 12.962}, "sites": [["Ti", "4g", 0, 0.2488, 0], ["Ti", "8l", 0, 0.2516, 0.3326], ["Ta", "2b", 0, 0.5, 0.5], ["Ir", "2c", 0.5, 0.5, 0], ["Ir", "4i", 0, 0, 0.172], ["Ir", "4j", 0.5, 0, 0.3358]], "relaxed_in": "r²SCAN", "starting_structure": "a guess, made by putting other elements into a known structure and scaling its cell"}, "values": {"sites": {"Ti1": {"Vzz_1e21_V_per_m2": -1.02, "asymmetry": 0.82, "isotope": "49Ti", "quadrupole_coupling_size_MHz": 6.06, "highest_NQR_line_MHz": 1.21}, "Ti2": {"Vzz_1e21_V_per_m2": -0.79, "asymmetry": 0.6, "isotope": "49Ti", "quadrupole_coupling_size_MHz": 4.71, "highest_NQR_line_MHz": 0.971}, "Ta": {"Vzz_1e21_V_per_m2": 6.89, "asymmetry": 0.64, "isotope": "181Ta", "quadrupole_coupling_size_MHz": 528, "highest_NQR_line_MHz": 108}, "Ir1": {"Vzz_1e21_V_per_m2": -14.5, "asymmetry": 0.15, "Vzz_axis": "along b", "isotope": "191Ir", "quadrupole_coupling_size_MHz": 286, "highest_NQR_line_MHz": 144}, "Ir2": {"Vzz_1e21_V_per_m2": 15.6, "asymmetry": 0.02, "Vzz_axis": "along b", "isotope": "191Ir", "quadrupole_coupling_size_MHz": 307, "highest_NQR_line_MHz": 154}, "Ir3": {"Vzz_1e21_V_per_m2": 7.86, "asymmetry": 0.05, "Vzz_axis": "along b", "isotope": "191Ir", "quadrupole_coupling_size_MHz": 155, "highest_NQR_line_MHz": 77.6}}}, "ground_state": {"method": "r²SCAN", "program": "dft", "energy_above_hull_meV_per_atom": 19, "magnetic_order": "none"}, "notes_on_the_results": {"notes": ["By Löwdin's projections in the DFT code, Ir1's d orbitals hold 7.95 electrons, and dxy + dx²−y² − (dxz + dyz)/2 − dz² is 0.00, with z along the axis of Vzz; Ir2's d orbitals hold 7.97 electrons, and dxy + dx²−y² − (dxz + dyz)/2 − dz² is −0.07, with z along the axis of Vzz; Ir3's d orbitals hold 8.02 electrons, and dxy + dx²−y² − (dxz + dyz)/2 − dz² is −0.09, with z along the axis of Vzz. These counts move charge from anions to cations, so they compare only between sites with like neighbours, and to about 0.03 electron. A positive imbalance makes Vzz more positive, but uneven p orbitals, which aren't counted, often outweigh it.", "The gradient at Ir1, Ir2 and Ir3 is less sure than the known error says.", "At Ti1, Ti2 and Ta, a coarser mesh of k-points may change the gradient by up to a quarter, or by 0.04 × 10²¹ V/m² where it is small.", "Where the asymmetry is near 1, Vzz's sign and axis say little."]}, "run_times": {"this_property": ["r²SCAN single point with electric field gradients (12 atoms, 1,024 k-points): 3.9 min on 4 vCPUs (Intel Xeon).", "r²SCAN single point with electric field gradients on a coarser k-mesh as a check (12 atoms, 480 k-points): 48 s on 4 vCPUs (Intel Xeon).", "r²SCAN single point (12 atoms, 480 k-points): 55 s on 4 vCPUs (Intel Xeon).", "Together these used 22 vCPU-minutes."]}}